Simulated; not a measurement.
{"formula": "Sr7Pd2Ag2", "space_group": "Imm2", "property": "orbital make-up of the electronic states", "method": {"name": "r²SCAN, with Löwdin's projections of the states", "program": "our DFT code", "known_error": "In our tests on 61 crystals, our DFT code and VASP agreed within 0.05 eV on a centre and 1 point on a share nine times in ten, but another choice of orbitals often changes a share by 10 to 60% of itself, and typically moves a centre by 0.1 eV, or by 0.3 for an early metal's d and 0.7 for a metal's p."}, "notes": ["Our DFT code projects the states on free atoms' orbitals, made orthogonal by Löwdin's method, and our own script averages over energy, so counts and shares are approximate.", "A shell's centre is the mean energy of the middle 80% of its filled states, over all its element's atoms, and its marks are the means around their 10% and 90% points. Its count includes its share of the bonds, so a formally empty shell has one too.", "Energies are from the Fermi level, and states are counted down to −12 eV. A shell may have gaps between its marks, so its centre is a mean and needn't be a level. Weight in a distant band can pull a mark far out, and the centre too.", "Densities of states are of both spins, and are converged to about 5%, except beside narrow peaks and in dips. Those at the Fermi level are averaged over about 0.1 eV, so beside a steep edge they take in its tail.", "The rest of the states lies in shells that aren't named, such as most elements' outer s, or in no orbital, as between the atoms. Most metals' empty p shells aren't projected on, so their neighbours' counts and shares take in part of that weight.", "The empty d shell of Sr is projected on for the shares, and not for the counts.", "The d shell of Sr is wide enough to take in part of the neighbours' states, so its weight at the Fermi level can be too high."], "structure": {"cell": {"a": 4.417, "b": 16.748, "c": 10.357}, "sites": [["Sr", "2a", 0, 0, 0], ["Sr", "4d", 0, 0.1183, 0.4059], ["Sr", "4d", 0, 0.312, 0.6124], ["Sr", "4d", 0, 0.3616, 0.2467], ["Pd", "4d", 0, 0.2395, 0.9118], ["Ag", "2a", 0, 0, 0.6673], ["Ag", "2b", 0, 0.5, 0.7341]], "relaxed_in": "r²SCAN", "starting_structure": "a calculated one from the Alexandria database"}, "values": {"filled_shells": {"Pd 4d": {"electrons_per_atom": 9.7, "centre_eV": -2.7, "lower_mark_eV": -2.9, "upper_mark_eV": -2.5}, "Ag 4d": {"electrons_per_atom": 9.9, "centre_eV": -5.02, "lower_mark_eV": -5.1, "upper_mark_eV": -4.9}}, "states_at_the_fermi_level_per_eV_per_atom": 0.56, "mean_states_per_eV_per_atom_in_ranges_from_the_fermi_level": {"−1.5 to 0 eV": 0.46, "−0.3 to 0 eV": 0.48, "0 to 0.3 eV": 0.65, "0 to 1.5 eV": 0.99}, "shares_at_the_fermi_level_percent": {"Sr 4d": 63, "Pd 4d": 3, "Ag 4d": 1, "the rest": 33}, "states_at_the_fermi_level_per_eV_per_atom_of_its_element": {"Sr 4d": 0.55, "Pd 4d": 0.078, "Ag 4d": 0.023}}, "ground_state": {"method": "r²SCAN", "program": "our DFT code", "energy_above_hull_meV_per_atom": 42, "magnetic_order": "none"}, "notes_on_the_results": {"notes": ["Within 1.5 eV of the Fermi level the density of states, per eV and atom and averaged over about 0.1 eV, is highest (1.38) at +1.10 eV. Within 1.5 eV of the Fermi level it is lowest (0.17) at the lower end of that range."]}, "run_times": {"this_property": ["Our DFT code, r²SCAN single point with density of states, 2 runs (11 atoms, 9×9×9 k-mesh, 16×16×16 k-mesh for the density of states): 4.8 to 5.1 min each on 16 vCPUs (AMD EPYC).", "Of these, the runs added for the analysis of the shells (methods run: r²SCAN) used 82 vCPU-minutes.", "Of these, the runs added for the analysis of the Fermi level (methods run: r²SCAN) used 77 vCPU-minutes.", "A calculation may also rest on runs that weren't added for it."]}}